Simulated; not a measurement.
{"formula": "Ta2MoIr", "space_group": "P4/mmm", "property": "Mössbauer parameters", "of": {"nucleus": "193Ir"}, "method": {"name": "r²SCAN", "program": "dft", "known_error": "These runs use's own PAW data, which differ from the ground state's."}, "notes": ["Spin–orbit coupling is left out, which can move the gradients at and beside Ta and Ir. In our tests it moved some heavy elements' by next to nothing, and Bi's in Bi₂Se₃ by over half."], "values": {"sites": {"Ir": {"isomer_shift_mm_per_s": 1.38, "quadrupole_splitting_mm_per_s": 2.84, "Vzz_1e21_V_per_m2": 18.4, "asymmetry": 0, "Vzz_axis": "along c"}}}, "structure": {"cell": {"a": 4.445, "c": 3.305}, "sites": [["Ta", "2e", 0, 0.5, 0.5], ["Mo", "1a", 0, 0, 0], ["Ir", "1c", 0.5, 0.5, 0]], "relaxed_in": "r²SCAN", "starting_structure": "a calculated one from the Alexandria database"}, "ground_state": {"method": "r²SCAN", "program": "dft", "energy_above_hull_meV_per_atom": 23, "magnetic_order": "none"}, "notes_on_the_results": {"notes": ["The parameters are for atoms at rest. Velocities are for the γ ray of 73 keV. The splitting has the sign of eQVzz, for the ground level's tabulated quadrupole moment Q of +751 mb (Stone, IAEA, INDC(NDS)-0833, 2021).", "By Löwdin's projections in the DFT code, Ir's d orbitals hold 7.86 electrons, and dxy + dx²−y² − (dxz + dyz)/2 − dz² is −0.07, with z along the axis of Vzz. These counts move charge from anions to cations, so they compare only between sites with like neighbours, and to about 0.03 electron. A positive imbalance makes Vzz more positive, but uneven p orbitals, which aren't counted, often outweigh it.", "The isomer shift is against Ir metal, from the density at the nucleus by a straight line that is fitted to the measured shifts of 7 sites. So few sites make the known error itself unsure, and five of them are complex ions, which we calculated in salts of our own choice."]}, "run_times": {"this_property": ["r²SCAN single point with electric field gradients (4 atoms, 14,904 k-points): 63 s on 4 vCPUs (Intel Xeon).", "r²SCAN single point with electric field gradients on a coarser k-mesh as a check (4 atoms, 5,746 k-points): 34 s on 4 vCPUs (Intel Xeon).", "r²SCAN single point (4 atoms, 3,146 k-points): 25 s on 4 vCPUs (Intel Xeon).", "Together these used 8.1 vCPU-minutes."]}}